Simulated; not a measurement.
{"formula": "La2Ni4SbP3", "space_group": "P-4m2", "property": "Bader charges", "method": {"name": "r²SCAN, with Bader's analysis of the density", "program": "our DFT code", "known_error": "In our tests on over 100 crystals, our DFT code's and VASP's mean charges of an element differed by 0.01 e in the median, and by about 0.3 e at most, in perchlorates, where our DFT code's match a calculation with all the electrons."}, "notes": ["Sites are numbered by element in the order of the structure's list, and are given only where an element's atoms differ by 0.05 e or more.", "A Bader charge is not an oxidation state: in a salt it's usually smaller, and in an alloy it also counts how the atoms share the space.", "Our own script averages the atoms' charges, and gives any maximum of the density on a bond between two like atoms of a non-metal or metalloid to those atoms.", "Electrons between the atoms, as in an electride, count as an atom's unless the density has a maximum there.", "The values leave out spin–orbit coupling."], "structure": {"cell": {"a": 4.169, "c": 9.539}, "sites": [["La", "2g", 0, 0.5, 0.233], ["Ni", "1a", 0, 0, 0], ["Ni", "1b", 0.5, 0.5, 0], ["Ni", "2g", 0, 0.5, 0.6351], ["Sb", "1c", 0.5, 0.5, 0.5], ["P", "1d", 0, 0, 0.5], ["P", "2g", 0, 0.5, 0.8782]], "relaxed_in": "r²SCAN", "starting_structure": "a calculated one from the Alexandria database"}, "values": {"mean_charges_e": {"La": 1.55, "Ni": -0.14, "Sb": 0.04, "P": -0.85}, "charges_of_unlike_sites_e": {"Ni1": -0.04, "Ni2": -0.03, "Ni3": -0.25, "P1": -0.7, "P2": -0.93}, "mean_basin_volumes_Å3": {"La": 19.8, "Ni": 12.9, "Sb": 19.9, "P": 18.3}}, "ground_state": {"method": "r²SCAN", "program": "our DFT code", "energy_above_hull_meV_per_atom": 125, "magnetic_order": "none"}, "run_times": {"this_property": ["Our DFT code, r²SCAN single point with Bader charges (10 atoms, 576 k-points): 85 s on 4 vCPUs (Intel Xeon)."]}}